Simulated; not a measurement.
{"formula": "La3IrPd", "space_group": "P-1", "property": "Mössbauer parameters", "of": {"nucleus": "193Ir"}, "method": {"name": "r²SCAN", "program": "dft", "known_error": "These runs use's own PAW data, which differ from the ground state's."}, "notes": ["Spin–orbit coupling is left out, which can move the gradients at and beside Ir. In our tests it moved some heavy elements' by next to nothing, and Bi's in Bi₂Se₃ by over half."], "structure": {"cell": {"a": 6.149, "b": 6.884, "c": 7.835, "alpha": 78.08, "beta": 88.57, "gamma": 65.04}, "sites": [["La", "2i", 0.0803, 0.1626, 0.1434], ["La", "2i", 0.2643, 0.17, 0.6547], ["La", "2i", 0.4438, 0.5025, 0.2334], ["Ir", "2i", 0.4027, 0.8499, 0.9579], ["Pd", "2i", 0.2238, 0.8254, 0.4733]], "relaxed_in": "r²SCAN", "starting_structure": "a calculated one from the Alexandria database"}, "values": {"sites": {"Ir": {"isomer_shift_mm_per_s": 2.99, "quadrupole_splitting_mm_per_s": -6.33, "Vzz_1e21_V_per_m2": -39.2, "asymmetry": 0.55, "Vzz_axis": "at 82° to its shortest bond (to La)"}}}, "ground_state": {"method": "r²SCAN", "program": "dft", "energy_above_hull_meV_per_atom": 56, "magnetic_order": "none"}, "notes_on_the_results": {"notes": ["The parameters are for atoms at rest. Velocities are for the γ ray of 73 keV. The splitting has the sign of eQVzz, for the ground level's tabulated quadrupole moment Q of +751 mb (Stone, IAEA, INDC(NDS)-0833, 2021).", "By Löwdin's projections in the DFT code, Ir's d orbitals hold 8.05 electrons, and dxy + dx²−y² − (dxz + dyz)/2 − dz² is −0.03, with z along the axis of Vzz. These counts move charge from anions to cations, so they compare only between sites with like neighbours, and to about 0.03 electron. A positive imbalance makes Vzz more positive, but uneven p orbitals, which aren't counted, often outweigh it.", "The isomer shift is against Ir metal, from the density at the nucleus by a straight line that is fitted to the measured shifts of 7 sites. So few sites make the known error itself unsure, and five of them are complex ions, which we calculated in salts of our own choice."]}, "run_times": {"this_property": ["r²SCAN single point with electric field gradients (10 atoms, 1,512 k-points): 4.9 min on 16 vCPUs (Intel Xeon).", "r²SCAN single point with electric field gradients on a coarser k-mesh as a check (10 atoms, 648 k-points): 60 s on 16 vCPUs (Intel Xeon).", "r²SCAN single point (10 atoms, 336 k-points): 41 s on 16 vCPUs (Intel Xeon).", "Together these used 1.7 vCPU-hours."]}}